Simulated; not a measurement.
{"property": "how strain changes a hop's barrier", "host": "SiGe ordered as zinc blende", "formula": "SiGe", "defect": "an interstitial Br", "symbol": "Br_i", "method": "Plane-wave PAW DFT, in a supercell of 256 sites with one k-point away from Γ, Gaussian smearing of 0.01 eV and no symmetry, at 0 K and without vibrations, dispersion or spin–orbit coupling. The starts are the lowest form and the highest saddle of the lowest path for long-range travel that a search with elastic bands had found in r²SCAN, without strain and with an older build. r²SCAN relaxed the atoms to 0.005 eV/Å without strain, and to 0.01 at each strain of the series. The saddle, to twice those forces, came from a minimum-mode search that tested its curvature and order once but not its ends, and was mostly followed by relaxations across that mode and our own Newton steps along it. HSE06 and PBEsol each moved the atoms again, without strain. Each method has its own lattice and elastic constants, and its cutoff's middle is 450 eV in r²SCAN, 390 eV in HSE06 and 390 eV in PBEsol. Each relaxed cell was searched for lower electronic states. A strained one starts from the unstrained structure and magnetic order, so another form may come lower under strain. Dipoles come from the stress less the perfect supercell's, averaged over the defect's own symmetry. Charged formation energies have Kumagai and Oba's correction, with r²SCAN's static permittivity and its slope in the strain. Their dipoles take the band edge's own slope, in place of the program's estimated offset. A barrier is a plain difference of energies.", "known_error": "This kind missed its check against measurements. The main methods missed five measured migration volumes, all small, by 93% of their mean size on average. Only one was in a host with a gap, germanium, where r²SCAN has the right sign but over twice the size. No saddle's anisotropy was checked. A migration volume can depend on the supercell's size, mostly in oxides and Ge. In r²SCAN a larger supercell changed 13 of 77 migration volumes by over 10% and 0.5 Å³, with a median of 19% among those. Ten of them were among the 32 in oxides, and two among the five in Ge.", "definitions": "Strain and stress are positive in tension. The conventional cell's a lies along x and its b in the plane of x and y, and tensors are listed as xx, yy, zz, yz, xz and xy. The elastic dipole is minus the formation energy's slope in the strain, with the atoms' chemical potentials fixed. The relaxation volume is that energy's slope in the pressure, where 1 Å³ is 6.24 meV/GPa. It's the crystal's change of volume at a fixed number of sites. An atom's listed neighbours are only its nearest, and may leave out bonds that are over about a tenth longer. A charged defect's values depend on where its electrons go, and have the Fermi level tied to the valence band's top unless they name the conduction band. Where a strain splits either edge, dipoles and slopes take its mean. The barrier is the saddle's energy over the lowest form's, which needn't lie beside it, and leaves out the defect's formation. The migration dipole is the saddle's less the mean over the lowest form's orientations, and a positive migration volume means that pressure raises the barrier. Under biaxial strain the crystal is a film on the named plane with a free face, and under uniaxial stress a bar along the named direction with free sides, both by linear elasticity. Slopes are for the printed orientation under each equivalent plane or direction. The series takes at each sign the one that lowers the energy most, as if the defect could turn, and does so for the form and the saddle separately, so it gives the easiest copy of this hop, which needn't be enough for long-range travel. The barrier's slopes hold only while a strain splits the lowest form's orientations by less than kT.", "notes": ["Another form lay within 0.15 eV of the lowest, and could fall below it under strain.", "This charge needn't be the stable one at a given Fermi level.", "The series has no value for the saddle at a biaxial strain of +2%, since the search left this saddle."], "host_crystal": {"space_group": "F-43m", "a_b_c_Å": {"r²SCAN": [5.547, 5.547, 5.547], "HSE06": [5.551, 5.551, 5.551], "PBEsol": [5.54, 5.54, 5.54]}, "volume_per_atom_Å3": {"r²SCAN": 21.33, "HSE06": 21.38, "PBEsol": 21.25}, "bulk_modulus_GPa": {"r²SCAN": 84, "HSE06": 85, "PBEsol": 81}, "elastic_constants_in_r²SCAN_GPa": {"C11": 149, "C12": 52, "C44": 77}, "band_gap_eV": {"r²SCAN": 0.77, "HSE06": 1.1, "PBEsol": 0.46}, "gap_under_pressure_meV_per_GPa": {"r²SCAN": -17.5, "HSE06": -17.6, "PBEsol": -19.4}}, "lowest_form": {"charge": -1, "net_spin_μB": 0, "structure_in_r²SCAN": {"point_group_within_0.04_Å": "1", "in_words": "One Br lies between the sites, with 1 Ge at 2.38 Å, 1 Si at 2.58 Å and 1 Ge at 2.84 Å. One Si lies between the sites, with 3 Ge at 2.39 to 2.48 Å and 1 Br at 2.58 Å. A site of Si, which in the perfect crystal has 4 neighbours at a mean 2.40 Å, is empty, with 3 Ge at 2.51 to 2.68 Å and 1 Ge at 3.36 Å from its middle. The host's other largest moves are Ge by 0.96 Å and Ge by 0.34 Å.", "nearest_atoms_Å": ["Si 0.60 0.72 -0.93", "Br -0.41 -0.62 1.04", "Ge -2.16 -2.05 1.79", "Ge -1.59 1.37 -1.59", "Ge 1.31 -1.47 -1.64", "Ge 1.44 1.53 1.26"]}, "Bader_charges_and_volumes_in_r²SCAN": "Br -0.55 e and 26.5 Å³; Si +0.29 e and 17.6 Å³; the perfect host's Ge -0.35 e and 23.4 Å³; the perfect host's Si +0.35 e and 19.2 Å³", "elastic_dipole_eV": {"r²SCAN": [12.8, 12.1, 13.7, -5.5, -4.9, 7.1], "HSE06": [12.4, 11.9, 13.2, -6.2, -5.5, 7.2], "PBEsol": [11.0, 9.9, 11.5, -3.9, -3.1, 5.2]}, "relaxation_volume_Å3": {"r²SCAN": 24.4, "HSE06": 23.5, "PBEsol": 21.3}, "relaxation_volume_with_the_Fermi_level_at_the_conduction_band_Å3": {"r²SCAN": 27.2, "HSE06": 26.3, "PBEsol": 24.4}}, "saddle": {"charge": -1, "net_spin_μB": 0, "structure_in_r²SCAN": {"point_group_within_0.04_Å": "m", "in_words": "One Br lies between the sites, with 1 Si at 2.24 Å, 1 Ge at 2.49 Å and 1 Ge at 2.65 Å. One Si has 1 Br at 2.24 Å and 2 Ge at 2.31 Å, and lies 0.77 Å from a site of Si, which in the perfect crystal has 4 neighbours at a mean 2.40 Å. One Ge lies between the sites, with 3 Si at 2.35 to 2.39 Å and 1 Br at 2.49 Å. A site of Ge, which in the perfect crystal has 4 neighbours at a mean 2.40 Å, is empty, with 1 Si at 2.41 Å, 2 Si at 2.62 to 2.63 Å and 1 Si at 2.79 Å from its middle.", "nearest_atoms_Å": ["Si 0.84 -0.84 1.79", "Br 0.65 -0.65 -0.44", "Ge -1.06 1.06 -1.00", "Ge 2.52 0.52 2.60", "Ge -0.52 -2.52 2.60", "Si -1.77 1.77 1.13", "Si -2.00 -0.92 -1.97", "Si 0.92 2.00 -1.97", "Ge 2.53 -2.53 -0.29"]}, "Bader_charges_and_volumes_in_r²SCAN": "Br -0.69 e and 24.6 Å³; Si +0.46 e and 20.0 Å³; Ge -0.26 e and 20.9 Å³", "elastic_dipole_eV": {"r²SCAN": [11.9, 11.9, 18.0, -2.9, 2.9, -6.2], "HSE06": [11.3, 11.3, 16.7, -3.2, 3.2, -5.7], "PBEsol": [9.4, 9.4, 14.9, -2.8, 2.8, -4.6]}, "relaxation_volume_Å3": {"r²SCAN": 26.4, "HSE06": 24.6, "PBEsol": 22.2}, "relaxation_volume_with_the_Fermi_level_at_the_conduction_band_Å3": {"r²SCAN": 29.3, "HSE06": 27.4, "PBEsol": 25.3}}, "hop": {"largest_moves_between_its_ends": "Si by (-1.4, 1.4, 0.1) Å and Si by (0.7, -0.7, 0.5) Å", "barrier_eV": {"r²SCAN": 1.35, "HSE06": 1.44, "PBEsol": 1.25}, "migration_dipole_eV": {"r²SCAN": [-1.0, -1.0, 5.2, -2.9, 2.9, -6.2], "HSE06": [-1.2, -1.2, 4.2, -3.2, 3.2, -5.7], "PBEsol": [-1.4, -1.4, 4.1, -2.8, 2.8, -4.6]}, "migration_volume_Å3": {"r²SCAN": 2.0, "HSE06": 1.2, "PBEsol": 0.9}, "slopes_of_the_barrier": {"meV_per_%_of_biaxial_strain": {"(0 0 1)": {"r²SCAN": 55, "HSE06": 54, "PBEsol": 59}, "(0 1 0), (1 0 0)": {"r²SCAN": -49, "HSE06": -39, "PBEsol": -38}}, "meV_per_%_of_strain_under_uniaxial_stress": {"[1 1 0]": {"r²SCAN": 91, "HSE06": 85, "PBEsol": 76}, "[1 -1 0]": {"r²SCAN": -37, "HSE06": -33, "PBEsol": -19}, "[1 0 -1], [0 1 1]": {"r²SCAN": 6, "HSE06": 15, "PBEsol": 11}, "[0 1 -1], [1 0 1]": {"r²SCAN": -53, "HSE06": -52, "PBEsol": -47}}}, "classical_rates_with_an_assumed_prefactor_of_1e13_per_s": {"at_400_°C": {"log10_of_hops_per_s": {"r²SCAN": 2.9, "HSE06": 2.2, "PBEsol": 3.6}, "factor_at_1_GPa_of_pressure": {"r²SCAN": 0.8, "HSE06": 0.88, "PBEsol": 0.91}, "range_of_the_methods_in_decades": 1.4}, "at_1000_°C": {"log10_of_hops_per_s": {"r²SCAN": 7.6, "HSE06": 7.3, "PBEsol": 8.0}, "factor_at_1_GPa_of_pressure": {"r²SCAN": 0.89, "HSE06": 0.94, "PBEsol": 0.95}, "range_of_the_methods_in_decades": 0.7}}}, "agreement_of_the_methods": "Each of the defect's volumes and slopes has 3 methods. Of the 11 that aren't close to zero, they agree on every sign, and their range is a median 16% of the largest size.", "series_in_r²SCAN": {"hydrostatic_pressure": {"volume_change_%": [-1.5, 0.0, 1.5], "pressure_GPa": [1.31, 0.0, -1.22], "lowest_form": {"mean_distance_from_Br_to_its_1_nearest_Ge_Å": [2.378, 2.381, 2.384]}, "saddle": {"mean_distance_from_Br_to_its_1_nearest_Si_Å": [2.234, 2.24, 2.245]}, "barrier_eV": [1.369, 1.353, 1.337]}, "biaxial_strain_on_(0 0 1)_unless_another_is_named": {"strain_%": [-2.0, -1.0, 0.0, 1.0, 2.0], "stress_GPa": [-3.53, -1.7, 0.0, 1.59, 3.07], "volume_change_per_unit_strain": 1.3, "lowest_form": {"plane": ["(0 0 1)", "(0 0 1)", null, "(0 1 0)", "(0 1 0)"], "mean_distance_from_Br_to_its_1_nearest_Ge_Å": [2.385, 2.38, 2.381, 2.393, 2.426]}, "saddle": {"plane": ["(0 0 1)", "(0 0 1)", null, "(0 1 0)", null], "mean_distance_from_Br_to_its_1_nearest_Si_Å": [2.238, 2.239, 2.24, 2.246, null]}, "barrier_eV": [1.267, 1.312, 1.353, 1.316, null]}, "uniaxial_stress_along_[1 1 0]_unless_another_is_named": {"strain_%": [-1.0, 0.0, 1.0], "stress_GPa": [-1.63, 0.0, 1.55], "volume_change_per_unit_strain": 0.63, "lowest_form": {"direction": ["[1 -1 0]", null, "[1 1 0]"], "mean_distance_from_Br_to_its_1_nearest_Ge_Å": [2.373, 2.381, 2.373]}, "saddle": {"direction": ["[1 1 0]", null, "[0 1 -1]"], "mean_distance_from_Br_to_its_1_nearest_Si_Å": [2.238, 2.24, 2.246]}, "barrier_eV": [1.349, 1.353, 1.365]}}, "run_times": ["r²SCAN relaxation and search for lower states of the perfect supercell, in the DFT code (256 atoms): 131 s on 32 vCPUs (AMD EPYC).", "r²SCAN relaxation and search for lower states, in the DFT code (257 atoms): 213 s on 32 vCPUs (AMD EPYC).", "r²SCAN relaxations and searches for lower states under strain of the perfect supercell, in the DFT code, 6 runs (256 atoms): 213 to 448 s each on 32 vCPUs (AMD EPYC).", "r²SCAN relaxations and searches for lower states under strain, in the DFT code (257 atoms): 7,811 s on 32 vCPUs (Intel Xeon).", "r²SCAN saddle search and search for lower states, in the DFT code (257 atoms): 1,355 s on 32 vCPUs (Intel Xeon).", "r²SCAN saddle searches and searches for lower states under strain, in the DFT code (257 atoms): 6,273 s on 32 vCPUs (Intel Xeon).", "HSE06 relaxation and search for lower states of the perfect supercell, in the DFT code (256 atoms): 55 s on one H200.", "HSE06 relaxation and search for lower states, in the DFT code (257 atoms): 2,314 s on 32 vCPUs (Intel Xeon).", "HSE06 saddle search and search for lower states, in the DFT code (257 atoms): 3,281 s on 32 vCPUs (Intel Xeon).", "PBEsol relaxation and search for lower states of the perfect supercell, in the DFT code (256 atoms): 169 s on 16 vCPUs (AMD EPYC).", "PBEsol relaxation and search for lower states, in the DFT code (257 atoms): 561 s on 16 vCPUs (Intel Xeon).", "PBEsol saddle search and search for lower states, in the DFT code (257 atoms): 512 s on 16 vCPUs (AMD EPYC 9755)."]}